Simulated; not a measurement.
{"formula": "Ge3As2P", "space_group": "C2/m", "property": "orbital make-up of the electronic states", "method": {"name": "r²SCAN+rVV10, with Löwdin's projections of the states", "program": "our DFT code", "known_error": "In our tests on 61 crystals, our DFT code and VASP agreed within 0.05 eV on a centre and 1 point on a share nine times in ten, but another choice of orbitals often changes a share by 10 to 60% of itself, and typically moves a centre by 0.1 eV, or by 0.3 for an early metal's d and 0.7 for a metal's p."}, "notes": ["Our DFT code projects the states on free atoms' orbitals, made orthogonal by Löwdin's method, and our own script averages over energy, so counts and shares are approximate.", "A shell's centre is the mean energy of the middle 80% of its filled states, over all its element's atoms, and its marks are the means around their 10% and 90% points. Its count includes its share of the bonds, so a formally empty shell has one too.", "Energies are from the valence-band top, and states are counted down to −17 eV. A shell may have gaps between its marks, so its centre is a mean and needn't be a level. Weight in a distant band can pull a mark far out, and the centre too.", "The shares of the highest filled and the lowest empty state are means over any states that are degenerate with them. Those within 0.3 eV can differ, since a flatter band nearby can outweigh that state.", "The rest of the states lies in shells that aren't named, such as most elements' outer s, or in no orbital, as between the atoms."], "caution": "The crystal's structure or ground state is in some doubt; see the notes after the results.", "structure": {"cell": {"a": 15.849, "b": 3.729, "c": 9.532, "beta": 103.24}, "sites": [["Ge", "4i", 0.0681, 0, 0.0917], ["Ge", "4i", 0.2554, 0, 0.7089], ["Ge", "4i", 0.3701, 0, 0.5746], ["As", "4i", 0.0331, 0, 0.3329], ["As", "4i", 0.3419, 0, 0.9564], ["P", "4i", 0.339, 0, 0.3229]], "relaxed_in": "r²SCAN+rVV10", "starting_structure": "a calculated one from the Open Quantum Materials Database"}, "values": {"filled_shells": {"Ge 4s": {"electrons_per_atom": 1.3, "centre_eV": -9.59, "lower_mark_eV": -13.5, "upper_mark_eV": -5.2}, "Ge 4p": {"electrons_per_atom": 2.5, "centre_eV": null, "lower_mark_eV": null, "upper_mark_eV": -1.8}, "As 4s": {"electrons_per_atom": 1.7, "centre_eV": -10.81, "lower_mark_eV": -13.5, "upper_mark_eV": -4.4}, "As 4p": {"electrons_per_atom": 3.4, "centre_eV": -3.43, "lower_mark_eV": -7.9, "upper_mark_eV": -1.5}, "P 3p": {"electrons_per_atom": 3.5, "centre_eV": -3.78, "lower_mark_eV": -8.4, "upper_mark_eV": -1.4}}, "shares_within_0.3_eV_of_the_valence_band_top_percent": {"P 3p": 29, "As 4p": 29, "Ge 4p": 26, "Ge 4s": 4, "As 4s": 4, "the rest": 9}, "shares_within_0.3_eV_of_the_conduction_band_bottom_percent": {"As 4p": 31, "Ge 4s": 27, "Ge 4p": 19, "P 3p": 9, "As 4s": 5, "the rest": 9}, "shares_of_the_highest_filled_state_percent": {"As 4p": 31, "P 3p": 27, "Ge 4p": 25, "Ge 4s": 5, "As 4s": 2, "the rest": 10}, "shares_of_the_lowest_empty_state_percent": {"As 4p": 34, "Ge 4s": 31, "Ge 4p": 18, "As 4s": 4, "P 3p": 4, "the rest": 9}}, "ground_state": {"method": "r²SCAN+rVV10", "program": "our DFT code", "energy_above_hull_meV_per_atom": 1, "magnetic_order": "none"}, "notes_on_the_results": {"notes": ["Part of Ge 4p lies far down, among the s bands, which pull its lower mark down to −11.7 eV, and can pull its centre too, which comes out at −4.80 eV, so neither is given as a value.", "The remaining notes are on the crystal's structure and ground state.", "At its size, the gap in r²SCAN+rVV10 is typically 20 to 40% too narrow, by our tests, and can be under half the real one."]}, "run_times": {"this_property": ["Our DFT code, r²SCAN+rVV10 single point with density of states (12 atoms, 256 k-points, 1,350-point k-mesh for the density of states): 52 s on 16 vCPUs (AMD EPYC)."]}}